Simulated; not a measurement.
{"formula": "CrW3O12", "space_group": "P1", "property": "relaxed structure and formation energy", "method": {"name": "r²SCAN", "program": "our DFT code", "known_error": "On oxides and halides in our tests, it missed measured formation enthalpies by 0.07 eV per atom and volumes by 1% on average. Its competing phases and elements may have used any of our builds. Put on one zero, their energies agreed within 0.13 meV per atom in nine of ten, but about one magnetic run in fifty ended in another state."}, "notes": ["A learned potential took the relaxation's first steps, and DFT finished it. No distortion of lower symmetry was looked for, except any that an order of spins or orbitals brings, so the crystal may be unstable against one.", "The values with spin–orbit coupling rest on a further run, with no atom moved. All the others leave it out. In our tests on six compounds, our DFT code and VASP differed by 0.01 eV per atom on average in the coupling's effect on the formation energy.", "The hull is built from a list of measured and predicted phases of these elements, in the same method. Most of those were relaxed by a learned potential and then loosely by DFT, which in a few left the potential's cell as it was.", "In our tests the cohesive energies of 22 transition metals missed by 0.4 eV per atom on average, and a compound carries its elements' errors in proportion.", "A label such as W1 counts that element's sites, in the structure's order.", "Our list of phases has no other structure of this formula, so none was compared.", "The gap in r²SCAN is typically 20 to 30% too narrow, by our tests."], "structure": {"cell": {"a": 5.226, "b": 5.381, "c": 7.284, "alpha": 88.44, "beta": 89.94, "gamma": 90.11}, "sites": [["Cr", "1a", 0, 0, 0], ["W", "1a", 0.0127, 0.1208, 0.4999], ["W", "1a", 0.4882, 0.5011, 0.03], ["W", "1a", 0.4954, 0.623, 0.5312], ["O", "1a", 0.0766, 0.0767, 0.2668], ["O", "1a", 0.2016, 0.3456, 0.9892], ["O", "1a", 0.2163, 0.8072, 0.5711], ["O", "1a", 0.2714, 0.8592, 0.9802], ["O", "1a", 0.2862, 0.3048, 0.5644], ["O", "1a", 0.4299, 0.5905, 0.2765], ["O", "1a", 0.5778, 0.5771, 0.7829], ["O", "1a", 0.7022, 0.2602, 0.0708], ["O", "1a", 0.7228, 0.8685, 0.4945], ["O", "1a", 0.783, 0.3665, 0.4892], ["O", "1a", 0.8049, 0.7802, 0.064], ["O", "1a", 0.9179, 0.0669, 0.7876]], "relaxed_in": "r²SCAN", "before_relaxation": {"source": "a calculated one from the Alexandria database", "space_group": "P1", "cell": {"a": 5.334, "b": 5.438, "c": 7.556, "alpha": 89.2, "beta": 89.96, "gamma": 89.96}, "sites": [["Cr", "1a", 0, 0, 0], ["W", "1a", 0.008, 0.0698, 0.4997], ["W", "1a", 0.4948, 0.5034, 0.0326], ["W", "1a", 0.5011, 0.5709, 0.5337], ["O", "1a", 0.0702, 0.0603, 0.2685], ["O", "1a", 0.2166, 0.3257, 0.9984], ["O", "1a", 0.2387, 0.8062, 0.5651], ["O", "1a", 0.2643, 0.8387, 0.9904], ["O", "1a", 0.2668, 0.3038, 0.5603], ["O", "1a", 0.4438, 0.5757, 0.2797], ["O", "1a", 0.5657, 0.5648, 0.7838], ["O", "1a", 0.7269, 0.2703, 0.0645], ["O", "1a", 0.741, 0.8335, 0.5011], ["O", "1a", 0.7687, 0.332, 0.4994], ["O", "1a", 0.7901, 0.7876, 0.0574], ["O", "1a", 0.9349, 0.0561, 0.789]]}}, "values": {"formation_energy_eV_per_atom": -2.094, "energy_above_hull_meV_per_atom": 60, "cohesive_energy_eV_per_atom": 5.94, "band_gap_eV": 2.0, "gap_is_direct": false, "least_direct_gap_eV": 2.03, "density_g_per_cm3": 6.45, "volume_Å3_per_atom": 12.8, "magnetic_order": "none", "formation_energy_with_spin_orbit_eV_per_atom": -2.083, "band_gap_with_spin_orbit_eV": 1.97, "least_direct_gap_with_spin_orbit_eV": 2.01, "dimensions_of_bonding": 3, "is_polar": true, "nearest_neighbours_Å": {"Cr–O": 1.62, "W–O": 1.73}, "neighbours": {"Cr": "6 O (3 at 1.62 to 1.64 and 3 at 2.04 to 2.17 Å) [CrO₆ octahedron, uneven bonds, angles 75 to 104°]", "W1": "6 O (3 at 1.75 to 1.81 and 3 at 2.03 to 2.17 Å) [WO₆ octahedron, uneven bonds, angles 77 to 102°]", "W2": "6 O (4 at 1.73 to 1.90 and 2 at 2.25 to 2.26 Å) [WO₆ octahedron, uneven bonds, angles 78 to 103°]", "W3": "6 O at 1.79 to 2.07 Å [WO₆ octahedron, uneven bonds, angles 81 to 99°]", "O1, O2 and O8": "1 W at 1.73 to 1.75 Å and 1 Cr at 2.04 to 2.17 Å (W–O–Cr 147 to 157°)", "O3, O5, O9 and O10": "2 W (1 at 1.79 to 1.81 and 1 at 2.03 to 2.07 Å) (147 to 169° apart)", "O4, O11 and O12": "1 Cr at 1.62 to 1.64 Å and 1 W at 2.17 to 2.26 Å (Cr–O–W 146 to 156°)", "O6 and O7": "2 W at 1.89 to 1.90 Å (152 to 158° apart)"}, "shortest_distances_of_other_pairs_Å": {"W–W": 3.67, "Cr–W": 3.68}, "lowest_mixture_of_other_formulas": [{"formula": "WO3", "space_group": "Pbcn", "share_of_atoms": 0.75, "formation_energy_eV_per_atom": -2.313, "structure_is_from": "the Materials Project"}, {"formula": "Cr5O12", "space_group": "Pbcn", "share_of_atoms": 0.212, "formation_energy_eV_per_atom": -1.969, "structure_is_from": "the Materials Project"}, {"formula": "O2", "space_group": "C2/m", "share_of_atoms": 0.037, "formation_energy_eV_per_atom": -0.028, "structure_is_from": "the Materials Project"}], "energy_above_that_mixture_meV_per_atom": 60}, "notes_on_the_results": {"notes": ["Through its 6 O, Cr shares corners with 6 W. Through its 6 O, W1 shares corners with 2 Cr and 4 W (W–O–W 147 to 169°). Through its 6 O, W2 shares corners with 4 Cr and 2 W (W–O–W 152 to 158°). Through its 6 O, W3 shares corners with 6 W (W–O–W 147 to 169°).", "The formation energy is relative to antiferromagnetic bcc Cr, bcc W and O₂ molecules.", "No moments survive from a start with parallel spins.", "The band gap is indirect, from Γ to a point near k = (0.4, 0.08, 0.3). The least direct gap lies at Γ. Here k is in the reciprocal axes of the conventional cell."]}, "run_times": {"relaxation_and_ground_state": ["The learned potential PET-OMat, first guess at the structure, which DFT may not use (16 atoms): 14 s on 4 vCPUs (AMD EPYC).", "Our DFT code, r²SCAN single point, 2 runs (16 atoms): 11 s (48 k-points, spin-polarised) and 15 s (192 k-points) on 16 vCPUs (AMD EPYC).", "Our DFT code, r²SCAN single point (16 atoms, 36 k-points): 11 s on 4 vCPUs (AMD EPYC).", "Our DFT code, r²SCAN relaxation (16 atoms, 48 k-points, 9 steps): 17 s on 16 vCPUs (AMD EPYC).", "Our DFT code, r²SCAN single point with band energies, 2 runs (16 atoms, 48 k-points): 9 s (bands at 62 k-points) and 16 s (bands at 155 k-points) on 16 vCPUs (AMD EPYC).", "Our DFT code, r²SCAN single point with band energies (16 atoms, 48 k-points, bands at 15 k-points): 14 s on 4 vCPUs (AMD EPYC).", "Our DFT code, r²SCAN+SOC single point with band energies (16 atoms, 36 k-points, bands at 13 k-points): 18 s on 16 vCPUs (AMD EPYC).", "Together these used 26 vCPU-minutes."]}}